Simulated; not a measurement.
{"formula": "CrCo2Zn2", "space_group": "I4/mmm", "property": "magnetocrystalline anisotropy and orbital moments", "method": {"name": "r²SCAN with spin–orbit coupling, in the projected form, by second variation, summed by tetrahedra", "program": "dft", "known_error": "On 20 ferromagnetic metals in our tests, given their measured structures and orders, it had the measured easy direction for 16 and the anisotropy constant within a factor of two for 10, but another order can reverse its sign. r²SCAN has no unique form for spins that can tilt. On 60 random magnets with small cells, in the DFT code but with smearing, older PAW data and coarser k-meshes, the spin–orbit part in its multicollinear form, which we trust less, differed from the projected form's by a median of 21%, and had the other sign for 6. In the projected form, second variation came within 10% of self-consistent runs for 56 of the 58 of those that had both."}, "notes": ["These values belong to the calculated collinear order, which may well not be the real one, and another order would have others.", "The anisotropy is for 0 K, and includes the dipolar energy. We haven't tested the orbital moments against measurements.", "The remaining notes are on the crystal's structure and ground state.", "r²SCAN puts the magnetic metals Cr, Fe and Co too low in energy beside many of their compounds, so one that has been made can seem unstable, most of all where that element is among its competing phases.", "r²SCAN can give a metal moments that are too large, or that the real one lacks, and can choose the wrong order."], "values": {"anisotropy_constant_MJ_per_m3": -0.078, "anisotropy_energy_meV_per_magnetic_atom": -0.0097, "easy_plane_at_right_angles_to": "c", "direction_is_clear_of_the_k_point_error": false, "orbital_moments_μB": {"spins along c": {"Cr": 0.003, "Co": 0.035}, "spins along a": {"Cr": -0.003, "Co": 0.046}}}, "structure": {"cell": {"a": 2.872, "c": 14.521}, "sites": [["Cr", "2a", 0, 0, 0], ["Co", "4e", 0, 0, 0.4075], ["Zn", "4e", 0, 0, 0.1916]], "relaxed_in": "r²SCAN", "starting_structure": "a calculated one from the Alexandria database"}, "ground_state": {"method": "r²SCAN", "program": "dft", "energy_above_hull_meV_per_atom": 133, "magnetic_order": "antiferromagnetic"}, "notes_on_the_results": {"notes": ["In the calculated order, spins are parallel out to 4.87 Å, and opposed in all of the Co–Co pairs at 5.00 Å and in none at 5.74 Å. The real crystal's pattern can be another.", "Spin–orbit coupling is added to the collinear state by second variation. In r²SCAN the spin moments within atomic spheres are Cr ±1.38, Co ±1.25 μB. The magnetic atoms are taken to be those of Cr and Co.", "The spins come out lying in the plane at right angles to c. Along c they cost 0.0097 meV per magnetic atom more, so K = −0.078 MJ/m³, to within about 0.059 from the k-points and how they are summed. K is too near its error, so which direction is easier isn't settled.", "In meV per magnetic atom, the energy along a less that along c is made of +0.036 from spin–orbit coupling in second variation with smearing, −0.005 from removing the smearing and −0.041 from the dipolar fields between the atoms (without a sample's shape). Half the change in each element's spin–orbit energy is Cr −0.014, Co +0.041, Zn +0.008. That splits what two elements cause together equally between them, and would add up to the first part if second order were exact.", "Orbital moments are means over a site's atoms, projected on orthogonalised (Löwdin) atomic orbitals, in second variation, and positive where parallel to the atom's spin.", "The dipolar part is summed over the spin density of the run without spin–orbit coupling. It leaves out each atom's field on itself, taking an atom to be all the points that lie nearest to it. With touching spheres as the atoms, it would be −0.040 meV per magnetic atom, in place of −0.041.", "In its projected form, r²SCAN sees the spin density only along the direction that is being tested, so a tilt of the spins away from that direction has no exchange field.", "The finest k-mesh has 4,056 points. The directions' energies are summed on it by tetrahedra, which have no smearing but converge more slowly with the k-mesh. The density, the spin and orbital moments and the elements' shares have a Gaussian smearing of 0.1 eV. The PAW data and the cutoff, of 561 eV, are the defaults of the DFT code."]}, "run_times": {"this_property": ["r²SCAN single point (10 atoms, 507 k-points, spin-polarised): 23 s on 4 vCPUs (Intel Xeon).", "NumPy and SciPy, dipolar sum over the spin density: 5 s on 4 vCPUs (Intel Xeon).", "r²SCAN single point with force-theorem magnetic anisotropy, continued from the converged state (10 atoms, 507 k-points, 4,056-point k-mesh for the non-self-consistent bands, spin-polarised): 5.7 min on 4 vCPUs (Intel Xeon).", "Together these used 25 vCPU-minutes."]}}